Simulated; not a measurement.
{"material": "amorphous SiO₂/largely crystalline HfO₂ with an oxide layer of 75% Zr and 25% Ge", "family": "dipole layers between amorphous silica and largely crystalline hafnia", "design": {"dopant": "Zr", "codopant": "Ge", "share": 25}, "added_cations_1e14_per_cm2": {"Ge": 1.81, "Zr": 5.44}, "method": "Learned potentials made this structure. NEP89 quenched the two films, and PET-MAD relaxed them, and then, with every mass set to 25 u, melted the middle of the stack at 5000 K, held it at 3200 K for 4.5 ps, cooled it to 1400 K in 9 ps and then to 100 K, and relaxed it. r²SCAN at 500 eV (PAW, Γ point, dipole correction) then relaxed it for up to 12 steps, towards 0.12 eV/Å. Atoms tagged 0 stayed where the potentials put them, and those tagged 2 moved as one body. The undoped stacks' and crystalline oxides' values were calculated beforehand in the DFT code, with the same PAW files. A threshold shift is the vacuum step of a blank, which is the same stack with a layer of HfO₂, less this stack's.", "check_against_measurements": "This method missed its check: for six elements, differences between mean shifts were 0.32 V off, where 0.25 was allowed and predicting no change gives 0.44. That supports a large change's direction, and not its size. The other quantities are unchecked. No measured shift was compared for Ge. No measured shift was compared for Zr.", "limits": "There is no silicon channel, gate metal or fixed charge, and the layer was put at the interface by hand. The potentials have no explicit long-range electrostatics. PET-MAD's energies favour large dipoles more than r²SCAN's do, so it probably exaggerates differences between layers. The slab's free faces can set its gap. The melt's height is fixed by an assumed volume for each oxide, which the added thickness mostly repeats.", "note": "This is one small glass. Its step scatters from glass to glass by 0.6 to 1.2 V, depending on the layer, so only the mean of many is a prediction. A state's shares are as the DFT code divides it among the atoms, and another division would give other shares.", "zero_of_the_shifts": "The blank only adds HfO₂ to HfO₂, which should shift nothing, yet its vacuum step lies 0.26 ± 0.05 V from that of the stack with no layer, for an unknown cause. So the zero of these shifts is unsure by about that much, and those from the blank were mostly more negative than the measured ones. This layer's mean shift is negative from the blank and positive from the stack with no layer, so the calculation doesn't show which way it moves a threshold.", "threshold_shift_of_all_cells_V": {"mean": -0.097, "standard_error": 0.07, "cells": 127, "mean_from_the_stack_with_no_layer": 0.168}, "r2SCAN": {"vacuum_step_hafnia_less_silica_eV": 0.037, "slab_gap_eV": 3.564, "highest_filled_state_shares": {"Si": 0.0, "O": 0.94, "Hf": 0.04, "Zr": 0.01, "Ge": 0.0}, "lowest_empty_state_shares": {"Si": 0.32, "O": 0.6, "Hf": 0.0, "Zr": 0.02, "Ge": 0.06}, "threshold_shift_V": -1.653, "largest_force_left_eV_per_angstrom": 0.088, "dopants": {"Ge": {"effective_coordination_number": 3.7, "oxygen_bond_angstrom": 1.749, "share_of_its_oxygens_on_Si": 0.62, "share_of_its_oxygens_on_Hf": 0.25}, "Zr": {"effective_coordination_number": 5.04, "oxygen_bond_angstrom": 2.065, "share_of_its_oxygens_on_Si": 0.32, "share_of_its_oxygens_on_Hf": 0.71}}, "Si_O_Si_bridges": 40, "oxygens_on_one_Si": 15, "O_O_bonds": 0}, "structure_from_the_learned_potentials": {"cell_angstrom": [10.5, 10.5, 29.0], "elements": "Si O Si O O O O O O Si O O O O Si Si O Si O Si O O O O Si O Si Si O O Si O O Si Si Si O O O Si O Si O O O Si Si Si Si O O O O O O O O O O O Si Si O O Si O O Si O O O O Hf O O O O O O O O O O O Hf Hf Hf O Hf O O O O O Hf Hf O O Hf O Hf O O O Hf O O O O Hf Hf O O Hf O O O O Hf Hf O O Hf Hf O O Hf O O Hf O O O Hf Hf O O O Hf O Hf O Hf O O Zr O O Zr Ge O O O O Zr Zr O O O O O Zr Zr O Ge O O O", "tags": "111010101100101011100001100001100000100110101101111001101110001000011100111121222112111212221112212122221211222122212111211211122111122112212222111111111111111111111111", "positions_angstrom": [[6.238, 0.652, 12.834], [9.587, 3.049, 10.78], [1.8, 0.208, 9.748], [9.895, 1.526, 6.066], [6.685, 6.132, 17.483], [2.95, 8.216, 5.344], [1.163, 2.683, 16.175], [3.954, 6.67, 8.768], [7.474, 1.611, 12.725], [0.712, 1.57, 15.068], [7.539, 0.433, 5.297], [5.524, 9.154, 5.269], [1.45, 7.304, 11.684], [8.316, 4.594, 7.709], [6.161, 9.735, 10.359], [4.426, 3.384, 8.592], [5.364, 5.022, 15.046], [6.943, 5.344, 8.387], [7.577, 4.478, 12.112], [0.412, 2.685, 6.609], [1.203, 8.597, 7.255], [1.874, 0.763, 8.233], [1.94, 2.366, 6.192], [6.311, 6.726, 7.687], [7.207, 5.904, 11.551], [10.326, 4.081, 6.044], [7.068, 9.426, 5.739], [8.041, 10.284, 8.338], [0.317, 2.795, 8.238], [5.678, 8.347, 9.731], [8.645, 7.596, 13.382], [9.375, 7.399, 7.289], [2.1, 6.208, 6.838], [9.219, 7.242, 5.672], [4.06, 9.236, 5.998], [2.875, 1.327, 7.043], [10.397, 4.567, 13.217], [3.12, 4.274, 8.263], [8.546, 5.795, 5.346], [0.352, 5.671, 14.239], [6.235, 9.77, 11.945], [1.636, 7.568, 6.065], [7.957, 0.492, 15.899], [5.764, 4.244, 8.238], [7.116, 5.787, 9.931], [4.315, 1.481, 10.788], [8.265, 1.59, 6.174], [5.128, 7.687, 8.358], [1.301, 7.693, 10.17], [4.477, 2.958, 10.159], [7.666, 10.094, 9.857], [0.289, 7.352, 5.139], [3.415, 0.221, 5.999], [8.337, 7.059, 11.891], [2.771, 1.026, 10.735], [9.588, 9.929, 8.003], [5.877, 6.423, 12.435], [4.767, 1.364, 12.352], [9.731, 2.028, 14.583], [7.849, 1.303, 7.753], [10.303, 8.498, 8.052], [2.657, 5.803, 8.312], [1.592, 6.279, 9.412], [7.112, 9.356, 7.371], [8.732, 4.411, 6.165], [4.313, 8.902, 7.549], [8.168, 8.371, 5.137], [10.334, 2.277, 9.69], [5.184, 0.448, 9.892], [10.336, 8.072, 9.605], [4.19, 2.051, 7.689], [7.878, 3.098, 5.673], [4.499, 1.265, 17.108], [5.686, 1.322, 18.862], [0.572, 5.786, 20.272], [8.475, 8.361, 16.42], [0.78, 4.183, 23.862], [1.103, 8.274, 19.972], [4.281, 4.184, 23.862], [0.781, 9.433, 23.862], [9.533, 1.774, 21.852], [3.838, 3.224, 17.63], [5.488, 7.822, 15.108], [7.781, 9.432, 23.861], [6.952, 9.36, 15.387], [5.234, 4.577, 17.019], [6.151, 6.437, 19.55], [4.282, 9.432, 23.862], [2.366, 6.535, 19.351], [6.032, 9.749, 22.042], [6.03, 1.776, 21.853], [9.532, 9.749, 22.041], [1.731, 5.013, 18.217], [7.814, 6.59, 14.45], [8.22, 2.618, 16.23], [2.53, 8.282, 23.433], [4.278, 6.992, 23.8], [5.838, 4.361, 19.095], [9.532, 3.032, 23.435], [0.836, 0.478, 20.274], [4.282, 5.617, 22.332], [7.783, 4.183, 23.863], [7.784, 6.99, 23.802], [4.283, 1.742, 23.809], [9.613, 4.622, 19.309], [2.531, 4.501, 22.044], [9.634, 9.702, 18.823], [2.702, 0.988, 18.222], [9.532, 4.496, 22.04], [6.032, 3.032, 23.436], [9.532, 8.281, 23.433], [7.69, 0.524, 20.244], [0.781, 6.99, 23.806], [4.283, 0.37, 22.336], [2.526, 7.028, 21.848], [4.155, 5.968, 20.204], [0.782, 1.742, 23.808], [0.6, 0.086, 15.8], [6.145, 9.793, 19.401], [9.583, 1.286, 19.65], [2.533, 1.78, 21.854], [2.662, 8.367, 18.177], [6.433, 2.718, 19.971], [2.531, 3.034, 23.437], [9.378, 1.507, 17.662], [4.267, 10.183, 20.246], [1.856, 3.061, 17.938], [6.033, 4.5, 22.044], [6.032, 7.025, 21.85], [2.388, 9.923, 19.543], [8.335, 3.028, 19.814], [5.912, 9.779, 17.276], [6.303, 2.744, 16.745], [7.783, 0.367, 22.335], [0.781, 5.619, 22.332], [5.142, 8.068, 18.907], [9.574, 6.6, 18.307], [7.781, 1.74, 23.804], [0.783, 0.369, 22.336], [7.98, 5.671, 20.236], [7.784, 5.616, 22.333], [9.535, 7.025, 21.85], [6.031, 8.282, 23.432], [2.532, 9.753, 22.045], [8.83, 4.236, 17.445], [9.593, 7.859, 19.867], [2.586, 9.073, 13.624], [8.027, 3.89, 14.755], [8.581, 6.163, 16.598], [1.658, 7.724, 13.332], [4.048, 1.926, 15.328], [0.306, 0.797, 10.117], [3.986, 6.199, 17.33], [3.695, 9.988, 16.095], [9.534, 10.101, 16.869], [8.797, 3.226, 13.027], [10.27, 7.323, 13.712], [5.734, 0.095, 14.264], [2.09, 9.126, 9.92], [8.162, 9.056, 13.752], [1.913, 6.21, 14.159], [3.473, 0.398, 14.299], [4.338, 8.143, 17.035], [10.298, 5.665, 15.707], [5.985, 6.35, 14.201], [7.496, 8.255, 19.767], [1.768, 1.367, 13.874], [0.348, 2.97, 19.348]]}, "structure_after_r2SCAN": {"cell_angstrom": [10.5, 10.5, 29.0], "elements": "Si O Si O O O O O O Si O O O O Si Si O Si O Si O O O O Si O Si Si O O Si O O Si Si Si O O O Si O Si O O O Si Si Si Si O O O O O O O O O O O Si Si O O Si O O Si O O O O Hf O O O O O O O O O O O Hf Hf Hf O Hf O O O O O Hf Hf O O Hf O Hf O O O Hf O O O O Hf Hf O O Hf O O O O Hf Hf O O Hf Hf O O Hf O O Hf O O O Hf Hf O O O Hf O Hf O Hf O O Zr O O Zr Ge O O O O Zr Zr O O O O O Zr Zr O Ge O O O", "tags": "111010101100101011100001100001100000100110101101111001101110001000011100111121222112111212221112212122221211222122212111211211122111122112212222111111111111111111111111", "positions_angstrom": [[6.287, 0.561, 12.888], [9.659, 3.068, 10.81], [1.835, 0.204, 9.758], [9.895, 1.526, 6.066], [6.839, 5.862, 17.614], [2.95, 8.216, 5.344], [1.262, 2.445, 16.335], [3.954, 6.67, 8.768], [7.559, 1.477, 12.819], [0.811, 1.376, 15.185], [7.539, 0.433, 5.297], [5.524, 9.154, 5.269], [1.388, 7.295, 11.7], [8.316, 4.594, 7.709], [6.191, 9.718, 10.38], [4.426, 3.384, 8.592], [5.489, 4.811, 15.171], [6.954, 5.326, 8.439], [7.626, 4.314, 12.173], [0.412, 2.685, 6.609], [1.203, 8.597, 7.255], [1.874, 0.763, 8.233], [1.94, 2.366, 6.192], [6.338, 6.724, 7.751], [7.255, 5.749, 11.638], [10.326, 4.081, 6.044], [7.068, 9.426, 5.739], [8.041, 10.284, 8.338], [0.317, 2.795, 8.238], [5.67, 8.347, 9.746], [8.692, 7.418, 13.472], [9.375, 7.399, 7.289], [2.1, 6.208, 6.838], [9.219, 7.242, 5.672], [4.06, 9.236, 5.998], [2.875, 1.327, 7.043], [10.436, 4.457, 13.328], [3.12, 4.274, 8.263], [8.546, 5.795, 5.346], [0.433, 5.562, 14.33], [6.28, 9.704, 11.96], [1.636, 7.568, 6.065], [8.076, 0.3, 15.986], [5.764, 4.244, 8.238], [7.122, 5.689, 10.004], [4.372, 1.471, 10.827], [8.265, 1.59, 6.174], [5.13, 7.687, 8.377], [1.28, 7.685, 10.184], [4.49, 2.942, 10.157], [7.69, 10.066, 9.856], [0.289, 7.352, 5.139], [3.415, 0.221, 5.999], [8.403, 6.888, 11.972], [2.832, 0.996, 10.737], [9.588, 9.929, 8.003], [5.949, 6.259, 12.559], [4.857, 1.329, 12.378], [9.851, 1.867, 14.676], [7.849, 1.303, 7.753], [10.303, 8.498, 8.052], [2.657, 5.803, 8.312], [1.592, 6.285, 9.406], [7.112, 9.356, 7.371], [8.732, 4.411, 6.165], [4.313, 8.902, 7.549], [8.168, 8.371, 5.137], [10.381, 2.29, 9.712], [5.244, 0.45, 9.914], [10.323, 8.067, 9.602], [4.19, 2.051, 7.689], [7.878, 3.098, 5.673], [4.621, 1.01, 17.295], [5.823, 1.094, 19.033], [0.709, 5.5, 20.425], [8.526, 8.171, 16.517], [0.924, 3.878, 24.018], [1.236, 8.009, 20.139], [4.426, 3.878, 24.018], [0.925, 9.127, 24.019], [9.677, 1.468, 22.009], [3.982, 2.981, 17.799], [5.597, 7.615, 15.24], [7.926, 9.126, 24.018], [7.025, 9.213, 15.487], [5.366, 4.327, 17.158], [6.29, 6.175, 19.712], [4.427, 9.126, 24.018], [2.492, 6.283, 19.54], [6.176, 9.444, 22.199], [6.174, 1.471, 22.009], [9.677, 9.443, 22.198], [1.876, 4.771, 18.373], [7.92, 6.382, 14.541], [8.355, 2.413, 16.36], [2.675, 7.976, 23.589], [4.422, 6.686, 23.956], [5.976, 4.108, 19.24], [9.677, 2.727, 23.591], [0.96, 0.2, 20.435], [4.426, 5.311, 22.488], [7.928, 3.877, 24.019], [7.928, 6.685, 23.959], [4.427, 1.437, 23.965], [9.745, 4.366, 19.44], [2.675, 4.196, 22.2], [9.784, 9.448, 18.947], [2.83, 0.74, 18.397], [9.677, 4.191, 22.196], [6.176, 2.726, 23.592], [9.677, 7.976, 23.59], [7.841, 0.252, 20.399], [0.926, 6.685, 23.962], [4.427, 0.064, 22.493], [2.67, 6.722, 22.005], [4.302, 5.72, 20.355], [0.927, 1.436, 23.964], [0.674, -0.119, 15.89], [6.298, 9.548, 19.55], [9.72, 1.022, 19.8], [2.678, 1.474, 22.01], [2.849, 8.12, 18.384], [6.568, 2.482, 20.149], [2.676, 2.728, 23.593], [9.447, 1.252, 17.808], [4.418, 9.904, 20.385], [1.996, 2.827, 18.084], [6.177, 4.194, 22.2], [6.177, 6.719, 22.007], [2.522, 9.672, 19.719], [8.467, 2.769, 19.96], [6.018, 9.59, 17.405], [6.452, 2.517, 16.883], [7.927, 0.061, 22.491], [0.925, 5.313, 22.489], [5.352, 7.811, 19.014], [9.696, 6.382, 18.458], [7.926, 1.435, 23.961], [0.927, 0.064, 22.492], [8.123, 5.398, 20.386], [7.928, 5.31, 22.489], [9.679, 6.719, 22.007], [6.176, 7.976, 23.588], [2.677, 9.448, 22.201], [8.993, 4.02, 17.557], [9.723, 7.615, 20.044], [2.663, 8.94, 13.642], [8.116, 3.713, 14.89], [8.708, 5.982, 16.751], [1.682, 7.627, 13.358], [4.166, 1.699, 15.521], [0.353, 0.809, 10.135], [4.14, 5.955, 17.462], [3.801, 9.738, 16.225], [9.635, 9.873, 17.0], [8.854, 3.109, 13.175], [10.327, 7.202, 13.804], [5.801, -0.07, 14.299], [2.081, 9.113, 9.92], [8.18, 8.871, 13.829], [1.985, 6.097, 14.143], [3.574, 0.198, 14.472], [4.472, 7.897, 17.184], [10.447, 5.571, 15.824], [6.092, 6.15, 14.327], [7.649, 8.007, 19.948], [1.898, 1.2, 14.015], [0.471, 2.703, 19.467]]}, "run_times": ["melt and quench of 2 cells with the learned potential PET-MAD, 64 runs (168 atoms): 2,061 to 4,903 s each on 4 vCPUs (AMD EPYC, Intel Xeon).", "r²SCAN relaxation, 128 runs (168 atoms): 101 to 600 s each on 16 vCPUs (AMD EPYC, Intel Xeon).", "HSE06 single point, 4 runs (168 atoms): 434 to 776 s each on 16 vCPUs (AMD EPYC, Intel Xeon)."]}